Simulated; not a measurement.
{"formula": "Ca2CrSbO6", "space_group": "P2_1/c", "property": "effective masses", "method": {"name": "r²SCAN+U without spin–orbit coupling or phonons, as the bare bands' conductivity masses, averaged over each edge's carriers at 300 K", "program": "The DFT code and BoltzTraP2 26.3.1", "known_error": "We have no test on magnets, whose masses depend strongly on the functional and the U."}, "notes": ["A carrier's mass is the harmonic mean over directions.", "The distance to the next band is the least at one k-point, among the states within 0.1 eV of the edge.", "A density-of-states mass is that of one band with both spins which would hold as many carriers.", "The moments are held in their order, which a real crystal may have lost at 300 K. Another order, even of nearly the same energy, can halve or double a heavy mass.", "These masses can depend strongly on the U, and with the same U two codes differed by a quarter in one of our tests. Real carriers in such a crystal may hop as small polarons, which are left out.", "Coordinates of k are in the reciprocal axes of the conventional cell.", "The remaining notes are on the crystal's structure and ground state.", "In our tests on oxides, the gap in r²SCAN with a U missed measured ones by 0.5 eV on average, and was about as often too wide as too narrow.", "r²SCAN+U can choose the wrong magnetic order, or give one to a crystal that really has none."], "values": {"electron_mass_mₑ": 1.2, "electron_masses_by_direction_mₑ": {"along b": 1.1, "at 16° from the normal to the ab plane": 1.1, "at 16° from a": 1.3}, "electron_density_of_states_mass_mₑ": 1.1, "effective_density_of_conduction_states_at_300_K_per_cm3": 2.8e+19, "conduction_bottom_at": "Γ", "distance_to_the_next_conduction_band_of_its_spin_eV": 0.0, "distance_to_the_conduction_bottom_of_the_other_spin_eV": 0.49, "hole_mass_mₑ": 2.6, "hole_masses_by_direction_mₑ": {"at 5° from a": 2.5, "along b": 2.5, "at 5° from the normal to the ab plane": 2.9}, "hole_density_of_states_mass_mₑ": 2.9, "effective_density_of_valence_states_at_300_K_per_cm3": 1.3e+20, "valence_top_at": "zone-boundary point k = (0.5, 0.5, −0.5)", "distance_to_the_next_valence_band_of_its_spin_eV": 0.0, "distance_to_the_valence_top_of_the_other_spin_eV": 1.3}, "structure": {"cell": {"a": 5.403, "b": 5.518, "c": 9.385, "beta": 124.92}, "sites": [["Ca", "4e", 0.2375, 0.0485, 0.7493], ["Cr", "2a", 0, 0, 0], ["Sb", "2d", 0.5, 0, 0.5], ["O", "4e", 0.1593, 0.2044, 0.4542], ["O", "4e", 0.2506, 0.7074, 0.4528], ["O", "4e", 0.3403, 0.0266, 0.251]], "relaxed_in": "r²SCAN+U (U = 1 eV on Cr)", "starting_structure": "a calculated one from the Open Quantum Materials Database"}, "ground_state": {"method": "r²SCAN+U", "program": "dft", "energy_above_hull_meV_per_atom": 0, "magnetic_order": "ferromagnetic"}, "notes_on_the_results": {"notes": ["Two bands of one spin meet at the valence top."]}, "run_times": {"this_property": ["r²SCAN+U single point with band energies, 5 runs (20 atoms, 192 k-points, spin-polarised): from 30 s (bands at 74 k-points) to 1.8 min (bands at 279 k-points) on 16 vCPUs, summing to 5.4 min.", "BoltzTraP2, band interpolation and Boltzmann transport (20 atoms, 8 bands, 590 irreducible k-points): 8 s on 4 vCPUs (AMD EPYC).", "Together these used 86 vCPU-minutes."]}}